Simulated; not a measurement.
{"formula": "MgRuCuGa", "space_group": "F-43m", "property": "plasma frequency and Fermi velocity", "method": {"name": "r²SCAN", "program": "The DFT code and BoltzTraP2 26.3.1", "known_error": "In our tests on 28 metals, its plasma frequencies missed the measured ones by 13% in the median and were mostly too high, most of all in the magnets Fe and FeSn, at 1.7 and 2.6 times the measured."}, "notes": ["BoltzTraP2 interpolated the bands from 120 irreducible k-points. The sums over the Fermi surface are at 300 K, without spin–orbit coupling. The plasma frequency is Drude's, unscreened. All electrons are taken to have one mean free path λ, which isn't calculated. Correlations that make electrons heavier are left out."], "structure": {"cell": {"a": 6.039}, "sites": [["Mg", "4a", 0, 0, 0], ["Ru", "4c", 0.25, 0.25, 0.25], ["Cu", "4d", 0.75, 0.75, 0.75], ["Ga", "4b", 0.5, 0.5, 0.5]], "relaxed_in": "r²SCAN", "starting_structure": "a calculated one from the Open Quantum Materials Database"}, "values": {"plasma_frequency_eV": 5.79, "rms_fermi_velocity_1e5_m_per_s": 6.69, "resistivity_times_mean_free_path_1e-16_ohm_m2": 10.4}, "ground_state": {"method": "r²SCAN", "program": "dft", "energy_above_hull_meV_per_atom": 102, "magnetic_order": "none"}, "notes_on_the_results": {"notes": ["On their own k-mesh, these sums have 0.39 states per eV and atom at the Fermi level."]}, "run_times": {"this_property": ["r²SCAN single point with band energies, 3 runs (4 atoms, 9×9×9 k-mesh): from 9 s (bands at 56 k-points) to 22 s (bands at 320 k-points) on 4 vCPUs (Intel Xeon), summing to 43 s.", "BoltzTraP2, band interpolation and Boltzmann transport, 2 runs (4 atoms, 3 bands): 8 s (56 irreducible k-points) and 9 s (120 irreducible k-points) on 4 vCPUs (AMD EPYC).", "Together these used 4.0 vCPU-minutes."]}}